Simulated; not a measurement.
{"formula": "Mg13Ga2", "space_group": "P-1", "property": "orbital make-up of the electronic states", "method": {"name": "r²SCAN, with Löwdin's projections of the states", "program": "our DFT code", "known_error": "In our tests on 61 crystals, our DFT code and VASP agreed within 0.05 eV on a centre and 1 point on a share nine times in ten, but another choice of orbitals often changes a share by 10 to 60% of itself, and typically moves a centre by 0.1 eV, or by 0.3 for an early metal's d and 0.7 for a metal's p."}, "notes": ["Our DFT code projects the states on free atoms' orbitals, made orthogonal by Löwdin's method, and our own script averages over energy, so counts and shares are approximate.", "A shell's centre is the mean energy of the middle 80% of its filled states, over all its element's atoms, and its marks are the means around their 10% and 90% points. Its count includes its share of the bonds, so a formally empty shell has one too.", "Energies are from the Fermi level, and states are counted down to −17 eV. A shell may have gaps between its marks, so its centre is a mean and needn't be a level. Weight in a distant band can pull a mark far out, and the centre too.", "Densities of states are of both spins, and are converged to about 5%, except beside narrow peaks and in dips. Those at the Fermi level are averaged over about 0.1 eV, so beside a steep edge they take in its tail."], "caution": "Some of these results are doubtful; see the notes after them.", "structure": {"cell": {"a": 5.984, "b": 7.318, "c": 8.276, "alpha": 66.84, "beta": 86.04, "gamma": 81.1}, "sites": [["Mg", "1a", 0, 0, 0], ["Mg", "2i", 0.0518, 0.5006, 0.689], ["Mg", "2i", 0.2258, 0.9868, 0.6106], ["Mg", "2i", 0.2552, 0.1751, 0.201], ["Mg", "2i", 0.2587, 0.6128, 0.9634], ["Mg", "2i", 0.4464, 0.3876, 0.3951], ["Mg", "2i", 0.4517, 0.1916, 0.8459], ["Ga", "2i", 0.1787, 0.7757, 0.3678]], "relaxed_in": "r²SCAN", "starting_structure": "a calculated one from the Alexandria database"}, "values": {"filled_shells": {"Ga 4s": {"electrons_per_atom": 1.7, "centre_eV": -6.43, "lower_mark_eV": -8.1, "upper_mark_eV": -2.3}, "Ga 4p": {"electrons_per_atom": 3.8, "centre_eV": -2.63, "lower_mark_eV": -5.0, "upper_mark_eV": -0.7}}, "states_at_the_fermi_level_per_eV_per_atom": 0.36, "mean_states_per_eV_per_atom_in_ranges_from_the_fermi_level": {"−1.5 to 0 eV": 0.37, "−0.3 to 0 eV": 0.37, "0 to 0.3 eV": 0.38, "0 to 1.5 eV": 0.41}, "shares_at_the_fermi_level_percent": {"Ga 4p": 19, "Ga 4s": 2, "the rest": 79}, "states_at_the_fermi_level_per_eV_per_atom_of_its_element": {"Ga 4s": 0.059, "Ga 4p": 0.51}}, "ground_state": {"method": "r²SCAN", "program": "our DFT code", "energy_above_hull_meV_per_atom": 60, "magnetic_order": "none"}, "notes_on_the_results": {"notes": ["Within 1.5 eV of the Fermi level the density of states, per eV and atom and averaged over about 0.1 eV, is highest (0.45) at +1.45 eV. Within 1.5 eV of the Fermi level it is lowest (0.34) at −0.40 eV.", "The rest of the states lies in shells that aren't named, such as most elements' outer s, or in no orbital, as between the atoms. At the Fermi level it is so large that the named shells are a poor description. Most metals' empty p shells aren't projected on, so their neighbours' counts and shares take in part of that weight.", "The remaining notes are on the crystal's structure and ground state.", "Started from a learned potential's guess instead, DFT relaxes the crystal into another form, with space group P-1 and 21.50 Å³ per atom, which is 12 meV per atom lower, and which the energy above the hull doesn't count."]}, "run_times": {"this_property": ["Our DFT code, r²SCAN single point with density of states (15 atoms, 180 k-points, 990-point k-mesh for the density of states): 77 s on 16 vCPUs (AMD EPYC)."]}}